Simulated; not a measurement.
{"formula": "Ti2PdPt9", "space_group": "P4/mmm", "property": "Bader charges", "method": {"name": "r²SCAN, with Bader's analysis of the density", "program": "our DFT code", "known_error": "In our tests on over 100 crystals, our DFT code's and VASP's mean charges of an element differed by 0.01 e in the median, and by about 0.3 e at most, in perchlorates, where our DFT code's match a calculation with all the electrons."}, "notes": ["Sites are numbered by element in the order of the structure's list, and are given only where an element's atoms differ by 0.05 e or more.", "A Bader charge is not an oxidation state: in a salt it's usually smaller, and in an alloy it also counts how the atoms share the space.", "Our own script averages the atoms' charges, and gives any maximum of the density on a bond between two like atoms of a non-metal or metalloid to those atoms.", "Electrons between the atoms, as in an electride, count as an atom's unless the density has a maximum there.", "The values leave out spin–orbit coupling."], "structure": {"cell": {"a": 3.921, "c": 11.77}, "sites": [["Ti", "2g", 0, 0, 0.327], ["Pd", "1a", 0, 0, 0], ["Pt", "1c", 0.5, 0.5, 0], ["Pt", "2e", 0, 0.5, 0.5], ["Pt", "2h", 0.5, 0.5, 0.3364], ["Pt", "4i", 0, 0.5, 0.1731]], "relaxed_in": "r²SCAN", "starting_structure": "a calculated one from the Alexandria database"}, "values": {"mean_charges_e": {"Ti": 1.7, "Pd": 0.1, "Pt": -0.39}, "charges_of_unlike_sites_e": {"Pt1": -0.14, "Pt2": -0.51, "Pt3": -0.48, "Pt4": -0.34}, "mean_basin_volumes_Å3": {"Ti": 8.7, "Pd": 14.0, "Pt": 16.6}}, "ground_state": {"method": "r²SCAN", "program": "our DFT code", "energy_above_hull_meV_per_atom": 0, "magnetic_order": "none"}, "run_times": {"this_property": ["Our DFT code, r²SCAN single point with Bader charges (12 atoms, 486 k-points): 28 s on 4 vCPUs (AMD EPYC)."]}}